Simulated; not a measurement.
{"formula": "Nb2Ni12P7", "space_group": "P-6", "property": "electric field gradients and quadrupole couplings", "method": {"name": "r²SCAN", "program": "our DFT code", "known_error": "In our tests on 74 crystals, 83 quadrupole couplings of various elements lay typically 10% from the measured ones, and within 25% four times in five, though small ones can be far off."}, "notes": ["The gradients are for atoms at rest. Vzz is the tensor's principal value of largest size. A coupling is the size of eQVzz/h, for the isotope's tabulated quadrupole moment Q (Stone, IAEA, INDC(NDS)-0833, 2021). A site's number counts its element's sites in the structure's order.", "The gradient at Ni1, Ni2, Ni3 and Ni4 is less sure than the known error says. In our repeats of gradients over 0.3 × 10²¹ V/m² that passed our other checks, our DFT code's and VASP's sizes differed by over a quarter at 17 of 48 sites of Ni and 12 of 44 of Ir, against 4% of all others."], "structure": {"cell": {"a": 8.943, "c": 3.465}, "sites": [["Nb", "1a", 0, 0, 0], ["Nb", "1d", "1/3", "2/3", 0.5], ["Ni", "3j", 0.0915, 0.3865, 0], ["Ni", "3j", 0.3908, 0.2243, 0], ["Ni", "3k", 0.06, 0.7669, 0.5], ["Ni", "3k", 0.5325, 0.1165, 0.5], ["P", "1e", "2/3", "1/3", 0], ["P", "3j", 0.0903, 0.6266, 0], ["P", "3k", 0.2477, 0.0463, 0.5]], "relaxed_in": "r²SCAN", "starting_structure": "a guess, made by putting other elements into another crystal's structure, and relaxing or resizing it with learned potentials"}, "values": {"sites": {"Nb1": {"Vzz_1e21_V_per_m2": 0.11, "asymmetry": 0.0, "Vzz_axis": "along c", "isotope": "93Nb", "quadrupole_coupling_size_MHz": 0.83, "highest_NQR_line_MHz": 0.138}, "Nb2": {"Vzz_1e21_V_per_m2": 0.67, "asymmetry": 0.0, "Vzz_axis": "along c", "isotope": "93Nb", "quadrupole_coupling_size_MHz": 5.2, "highest_NQR_line_MHz": 0.866}, "Ni1": {"Vzz_1e21_V_per_m2": 2.02, "asymmetry": 0.61, "isotope": "61Ni", "quadrupole_coupling_size_MHz": 7.91, "highest_NQR_line_MHz": 4.19}, "Ni2": {"Vzz_1e21_V_per_m2": 2.28, "asymmetry": 0.63, "isotope": "61Ni", "quadrupole_coupling_size_MHz": 8.95, "highest_NQR_line_MHz": 4.76}, "Ni3": {"Vzz_1e21_V_per_m2": 2.26, "asymmetry": 0.03, "isotope": "61Ni", "quadrupole_coupling_size_MHz": 8.84, "highest_NQR_line_MHz": 4.42}, "Ni4": {"Vzz_1e21_V_per_m2": -1.39, "asymmetry": 0.7, "isotope": "61Ni", "quadrupole_coupling_size_MHz": 5.43, "highest_NQR_line_MHz": 2.93}, "P1": {"Vzz_1e21_V_per_m2": 3.14, "asymmetry": 0.0}, "P2": {"Vzz_1e21_V_per_m2": 2.07, "asymmetry": 0.68}, "P3": {"Vzz_1e21_V_per_m2": 0.97, "asymmetry": 0.76}}}, "ground_state": {"method": "r²SCAN", "program": "our DFT code", "energy_above_hull_meV_per_atom": 0, "magnetic_order": "none"}, "notes_on_the_results": {"notes": ["By Löwdin's projections, Nb1's d orbitals hold 4.57 electrons, and dxy + dx²−y² − (dxz + dyz)/2 − dz² is +0.10, with z along the axis of Vzz; Nb2's d orbitals hold 4.54 electrons, and dxy + dx²−y² − (dxz + dyz)/2 − dz² is +0.11, with z along the axis of Vzz. These counts move charge from anions to cations, so they compare only between sites with like neighbours, and to about 0.03 electron. A positive imbalance makes Vzz more positive, but uneven p orbitals, which aren't counted, often outweigh it.", "At Ni1, Ni2, Ni3, Ni4, P1, P2 and P3, a coarser mesh of k-points may change the gradient by up to a quarter, or by 0.04 × 10²¹ V/m² where it is small."]}, "run_times": {"this_property": ["Our DFT code, r²SCAN single point with electric field gradients, 2 runs (21 atoms): 47 s (882 k-points) and 52 s (504 k-points) on 16 vCPUs.", "Our DFT code, r²SCAN single point (21 atoms, 504 k-points): 87 s on 16 vCPUs (Intel Xeon).", "Together these used 50 vCPU-minutes."]}}